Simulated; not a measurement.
{"formula": "Np2O2Cl4F", "space_group": "C2/m", "property": "Mössbauer parameters", "of": {"nucleus": "237Np"}, "method": {"name": "r²SCAN", "program": "dft", "known_error": "In our tests its isomer shifts missed 6 measured ones by 6 mm/s on average, of a range of 92."}, "notes": ["The parameters are for atoms at rest. They are calculated with harder PAW data than usual. Velocities are for the γ ray of 59.54 keV. They are calculated without the U, on the structure and in the magnetic order that r²SCAN+U gave. The coupling is eQVzz, for the ground level's tabulated quadrupole moment Q of +3886 mb (Stone, IAEA, INDC(NDS)-0833, 2021). A site's number counts its element's sites in the structure's order.", "The isomer shift is against NpAl₂, from the density at the nucleus by a straight line that is fitted to the measured shifts of 6 sites. So few sites, of which only one is in a metal, make the known error itself unsure. The one of Np(VI) was missed by 16 mm/s when it was left out of the fit. We haven't compared this nucleus's calculated couplings with measured ones.", "Spin–orbit coupling is left out, which can move the gradients at and beside Np. In our tests it moved some heavy elements' by next to nothing, and Bi's in Bi₂Se₃ by over half.", "The gradients are those of the magnetic state, whose order, uneven filling of the orbitals or slight distortion can give a site a gradient or an asymmetry that the structure's symmetry forbids.", "The remaining notes are on the crystal's structure and ground state.", "The ground state's moments on neptunium are the spins alone, without the orbital moments that spin–orbit coupling brings. The real moments on neptunium, and their order, may be quite different, or they may vanish.", "r²SCAN+U can choose the wrong magnetic order, or give one to a crystal that really has none.", "With a U, an order of the f orbitals can distort a crystal far more than it really does."], "caution": "The crystal's structure or ground state is in some doubt; see the notes after the results.", "structure": {"cell": {"a": 12.266, "b": 8.403, "c": 8.251, "beta": 96.73}, "sites": [["Np", "4i", 0.1852, 0, 0.2433], ["Np", "4i", 0.1868, 0, 0.7427], ["O", "4i", 0.1736, 0, 0.4698], ["O", "4i", 0.1972, 0, 0.0181], ["Cl", "8j", 0.1263, 0.3138, 0.1994], ["Cl", "8j", 0.1288, 0.3053, 0.6841], ["F", "4i", 0.0107, 0, 0.7757]], "relaxed_in": "r²SCAN+U (U = 1 eV on Np)", "starting_structure": "a calculated one, made by putting other elements into a structure from the Materials Project or the Crystallography Open Database and relaxing it with the learned potential PET-OMat"}, "values": {"sites": {"Np1": {"isomer_shift_mm_per_s": -25, "quadrupole_coupling_mm_per_s": null}, "Np2": {"isomer_shift_mm_per_s": -4, "quadrupole_coupling_mm_per_s": null}}, "mean_isomer_shift_mm_per_s": -15}, "ground_state": {"method": "r²SCAN+U", "program": "dft", "energy_above_hull_meV_per_atom": 0, "magnetic_order": "ferromagnetic", "kind_of_order_is_decided_in_this_method": false}, "notes_on_the_results": {"notes": ["At Np1 the calculation gives a quadrupole coupling eQVzz of +27.46 mm/s, from Vzz = +14.0 towards a neighbouring O and η = 0.38, with Vzz in 10²¹ V/m².", "At Np2 the calculation gives a quadrupole coupling eQVzz of −27.10 mm/s, from Vzz = −13.9 towards a neighbouring O and η = 0.63, with Vzz in 10²¹ V/m².", "No quadrupole coupling is given as a value, since the f shell may be partly filled, and this calculation can't be relied on for which of its orbitals are filled.", "No hyperfine field is given, since at Np it usually comes mostly from the 5f electrons' orbital moment, which needs spin–orbit coupling.", "The remaining notes are on the crystal's structure and ground state.", "The crystal's relaxation began in space group Cmmm with 9 atoms in the primitive cell, and didn't keep that symmetry.", "The magnetic order is undecided, since the lowest states are too close to rank with confidence.", "The gap depends on the order: in r²SCAN+U and on the same k-points, another state, with opposed spins and no net moment, has a gap that is 0.14 eV wider.", "The electrons with a U may settle in several states, and this is the lowest that a search found in this cell."]}, "run_times": {"this_property": ["r²SCAN single point, 2 runs (36 atoms, spin-polarised): 55 s (16 k-points) and 3.7 min (50 k-points) on 16 vCPUs.", "r²SCAN single point with electric field gradients (36 atoms, 50 k-points, spin-polarised, 800 eV cutoff): 5.7 min on 16 vCPUs (AMD EPYC).", "Together these used 2.8 vCPU-hours."]}}